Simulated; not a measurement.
{"formula": "La2C2S", "space_group": "C2/c", "property": "relaxed structure and formation energy", "method": {"name": "r²SCAN", "program": "dft", "known_error": "On compounds other than oxides and halides in our tests, it missed measured formation enthalpies by 0.06 eV per atom and volumes by 1.6% on average. Its competing phases and elements may have used one too. Put on one zero, their energies agreed within 0.13 meV per atom in nine of ten, but about one magnetic run in fifty ended in another state."}, "notes": ["A learned potential took the relaxation's first steps, and DFT finished it. No distortion of lower symmetry was looked for, except any that an order of spins or orbitals brings, so the crystal may be unstable against one.", "The hull is built from a list of measured and predicted phases of these elements, in the same method. Most of those were relaxed by a learned potential and then loosely by DFT, which in a few left the potential's cell as it was.", "The states at the Fermi level are averaged over about 0.1 eV."], "caution": "Some of these results are doubtful; see the notes after them.", "values": {"formation_energy_eV_per_atom": -1.198, "energy_above_hull_meV_per_atom": 35, "cohesive_energy_eV_per_atom": 6.41, "band_gap_eV": 0.0, "states_at_fermi_level_per_eV_per_atom": 0.3, "unenhanced_sommerfeld_coefficient_mJ_per_K2_per_mol_of_atoms": 0.71, "density_g_per_cm3": 5.33, "volume_Å3_per_atom": 20.81, "magnetic_order": "none", "dimensions_of_bonding": 3, "is_polar": false, "nearest_neighbours_Å": {"C–C": 1.31, "La–C": 2.5, "La–S": 3.02}, "neighbours": {"La": "4 C at 2.50 to 2.87 Å and 3 S (1 at 3.02 and 2 at 3.03 Å) [1 more C at 3.21 Å]", "C": "1 C at 1.31 Å and 4 La at 2.50 to 2.87 Å", "S": "6 La (2 at 3.02 and 4 at 3.03 Å)"}, "shortest_distances_of_other_pairs_Å": {"La–La": 3.97}, "lowest_mixture_of_other_formulas": [{"formula": "LaC2", "space_group": "C2/c", "share_of_atoms": 0.6, "formation_energy_eV_per_atom": -0.324, "structure_is_from": "Alexandria"}, {"formula": "LaS", "space_group": "Fm-3m", "share_of_atoms": 0.4, "formation_energy_eV_per_atom": -2.435, "structure_is_from": "the Materials Project"}], "energy_above_that_mixture_meV_per_atom": -29}, "structure": {"cell": {"a": 14.618, "b": 4.129, "c": 7.118, "beta": 104.35}, "sites": [["La", "8f", 0.1318, 0.2199, 0.1509], ["C", "8f", 0.2205, 0.3381, 0.5337], ["S", "4e", 0, 0.7209, 0.25]], "relaxed_in": "r²SCAN", "before_relaxation": {"source": "a calculated one from the Alexandria database", "space_group": "C2/c", "cell": {"a": 14.623, "b": 4.111, "c": 7.133, "beta": 104.69}, "sites": [["La", "8f", 0.1313, 0.2204, 0.1512], ["C", "8f", 0.22, 0.3366, 0.5343], ["S", "4e", 0, 0.7211, 0.25]]}}, "notes_on_the_results": {"notes": ["Through its 4 C and 3 S, La shares edges with 12 La, and corners with 3 La.", "The formation energy is relative to double hcp La, graphite and orthorhombic S₈.", "The crystal lies 35 meV per atom above another structure of this formula, one from our own calculations in space group C2/m. That structure has a formation energy of −1.233 eV per atom and 20.6 Å³ per atom, and is listed with 5 atoms in its primitive cell. On its own mesh of k-points, that structure's gap is zero in r²SCAN.", "The LaC₂ in the mixture lies 2 meV per atom below a measured form, which is in space group I4/mmm (COD 4124622).", "No lower state came from starting with parallel spins."]}, "run_times": {"relaxation_and_ground_state": ["The learned potential PET-MAD, first guess at the structure, which DFT may not use (10 atoms): 20 s on 4 vCPUs (AMD EPYC).", "r²SCAN single point, 2 runs (10 atoms): 10 s (160 k-points, light settings) and 14 s (60 k-points, spin-polarised) on 4 vCPUs (AMD EPYC).", "r²SCAN single point, 3 runs (10 atoms): from 6 s (160 k-points, spin-polarised, light settings) to 13 s (432 k-points) on 16 vCPUs (AMD EPYC), summing to 27 s.", "r²SCAN relaxation (10 atoms, 225 k-points, 11 steps): 23 s on 16 vCPUs (AMD EPYC).", "r²SCAN single point with band energies (10 atoms, 240 k-points, bands at 282 k-points): 15 s on 16 vCPUs (AMD EPYC).", "Together these used 20 vCPU-minutes."]}}